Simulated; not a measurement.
{"formula": "VSi2O6", "space_group": "Pbca", "property": "relaxed structure and formation energy", "method": {"name": "r²SCAN+U (U = 1 eV on V)", "program": "dft", "known_error": "On oxides and halides with a U in our tests, it missed measured formation enthalpies by 0.03 eV per atom and volumes by 1% on average. Its competing phases and elements may have used any of our builds. Put on one zero, their energies agreed within 0.13 meV per atom in nine of ten, but about one magnetic run in fifty ended in another state."}, "notes": ["A learned potential took the relaxation's first steps, and DFT finished it. No distortion of lower symmetry was looked for, except any that an order of spins or orbitals brings, so the crystal may be unstable against one.", "The hull is built from a list of measured and predicted phases of these elements, in the same method. Most of those were relaxed by a learned potential and then loosely by DFT, which in a few left the potential's cell as it was.", "The energies of the metals with a U, and of O₂, F₂ and Cl₂, each have a shift that is fitted to measured formation enthalpies.", "A label such as Si1 counts that element's sites, in the structure's order.", "The formation energy is relative to V's fitted energy, diamond Si and O₂'s fitted energy.", "In our tests on six oxides and oxyhalides of Ti or V with one d electron, the gap in r²SCAN with a U was 0.1 to 0.7 eV too narrow in three, but about 0.8 too wide in the three whose measured gaps are only 0.1 to 0.2 eV.", "r²SCAN+U can choose the wrong magnetic order, or give one to a crystal that really has none.", "A U can give moments to a compound with one d electron that really has none, as it does the metal SrVO₃, and VO₂, whose ions really pair."], "caution": "Some of these results are doubtful; see the notes after them.", "structure": {"cell": {"a": 5.276, "b": 17.755, "c": 8.67}, "sites": [["V", "8c", 0.1183, 0.1254, 0.1475], ["Si", "8c", 0.0534, 0.7241, 0.6632], ["Si", "8c", 0.2109, 0.0244, 0.8342], ["O", "8c", 0.0128, 0.6938, 0.4906], ["O", "8c", 0.0435, 0.5552, 0.7456], ["O", "8c", 0.0693, 0.6825, 0.1796], ["O", "8c", 0.1821, 0.1952, 0.7343], ["O", "8c", 0.2071, 0.5677, 0.3211], ["O", "8c", 0.2195, 0.0569, 0.0095]], "relaxed_in": "r²SCAN+U (U = 1 eV on V)", "before_relaxation": {"source": "a calculated one from the Alexandria database", "space_group": "Pbca", "cell": {"a": 5.34, "b": 18.003, "c": 8.812}, "sites": [["V", "8c", 0.1103, 0.1259, 0.1475], ["Si", "8c", 0.0539, 0.724, 0.665], ["Si", "8c", 0.2098, 0.0246, 0.8342], ["O", "8c", 0.0131, 0.6933, 0.4935], ["O", "8c", 0.043, 0.5545, 0.7473], ["O", "8c", 0.0692, 0.6832, 0.18], ["O", "8c", 0.181, 0.1951, 0.7334], ["O", "8c", 0.2073, 0.5678, 0.3182], ["O", "8c", 0.2165, 0.0566, 0.0072]]}}, "values": {"formation_energy_eV_per_atom": -2.834, "energy_above_hull_meV_per_atom": 68, "band_gap_eV": 1.15, "gap_is_direct": true, "least_direct_gap_eV": 1.15, "density_g_per_cm3": 3.32, "volume_Å3_per_atom": 11.28, "magnetic_order": "ferromagnetic", "kind_of_order_is_decided_in_this_method": true, "net_moment_μB_per_formula_unit": 1.0, "dimensions_of_bonding": 3, "is_polar": false, "nearest_neighbours_Å": {"Si–O": 1.6, "V–O": 1.79}, "neighbours": {"V": "6 O at 1.79 to 2.06 Å [VO₆ octahedron, uneven bonds, angles 75 to 101°]", "Si1 and Si2": "4 O at 1.60 to 1.67 Å [SiO₄ tetrahedron, angles 104 to 115°]", "O1 and O6": "1 Si at 1.60 to 1.63 Å and 1 V at 1.79 to 1.84 Å (Si–O–V 149 to 151°)", "O2 and O4": "2 Si at 1.60 to 1.61 Å (140 to 141° apart)", "O3 and O5": "1 Si at 1.64 to 1.67 Å and 2 V at 1.96 to 2.06 Å"}, "shortest_distances_of_other_pairs_Å": {"Si–Si": 3.01, "V–Si": 3.18, "V–V": 3.18}, "lowest_mixture_of_other_formulas": [{"formula": "SiO2", "space_group": "P3_221", "share_of_atoms": 0.667, "formation_energy_eV_per_atom": -3.12, "structure_is_from": "the Materials Project"}, {"formula": "VO2", "space_group": "P2_1/c", "share_of_atoms": 0.333, "formation_energy_eV_per_atom": -2.465, "structure_is_from": "our own calculations"}], "energy_above_that_mixture_meV_per_atom": 68}, "notes_on_the_results": {"notes": ["Through its 6 O, V shares edges with 2 V, and corners with 6 Si. Through its 4 O, each Si shares corners with 3 V and 2 Si (Si–O–Si 140 to 141°).", "Another structure of this formula, one from the Materials Project in space group P-1, lies 8 meV per atom below the crystal. That structure has a formation energy of −2.841 eV per atom and 11.3 Å³ per atom, and is listed with 18 atoms in its primitive cell. On its own mesh of k-points, that structure's gap is 1.2 eV in r²SCAN+U (a full calculation may find another magnetic order, and a gap that differs by about 1 eV).", "Occupations of the d shells' natural orbitals, out of 1 for each spin, with U = 1 eV on V: V, majority 0.99, 0.33, 0.29, 0.23, 0.21 and minority 0.29, 0.27, 0.17 × 2, 0.12.", "The electrons with a U may settle in several states, and this is the lowest that a search found in this cell.", "The band gap is direct, at a point near k = (0.37, 0.02, 0.34). Both edges of the gap belong to the majority spin. The valence bands are as high at the zone-boundary point k = (0.5, 0, 0), to within 0.01 eV. Here k is in the reciprocal axes of the conventional cell."]}, "run_times": {"relaxation_and_ground_state": ["The learned potential PET-OMat, first guess at the structure, which DFT may not use (72 atoms): 15 s on 4 vCPUs (AMD EPYC).", "r²SCAN+U single point, 37 runs (spin-polarised): from 16 s (72 atoms, 8 k-points, light settings) to 2.4 min (72 atoms, 60 k-points) on 16 vCPUs (AMD EPYC), summing to 19 min.", "r²SCAN+U single point (72 atoms, 8 k-points, light settings): 21 s on 4 vCPUs (AMD EPYC).", "r²SCAN+U search for the lowest filling of the orbitals, 2 runs (72 atoms, 6 k-points, spin-polarised, light settings): 33 s to 6.0 min each on 16 vCPUs (AMD EPYC).", "r²SCAN+U relaxation (72 atoms, 12 k-points, spin-polarised, 18 steps): 2.0 min on 16 vCPUs (AMD EPYC).", "r²SCAN+U single point with band energies, 3 runs (72 atoms, 60 k-points, spin-polarised): from 58 s to 77 s (both of those: bands at 23 k-points) on 16 vCPUs (AMD EPYC), summing to 3.3 min.", "Together these used 8.2 vCPU-hours."]}}